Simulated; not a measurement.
{"formula": "CuPdZr2F11", "space_group": "C2/m", "property": "relaxed structure and formation energy", "method": {"name": "r²SCAN", "program": "dft", "known_error": "On oxides and halides in our tests, it missed measured formation enthalpies by 0.07 eV per atom and volumes by 1% on average. Its competing phases and elements may have used any of our builds. Put on one zero, their energies agreed within 0.13 meV per atom in nine of ten, but about one magnetic run in fifty ended in another state."}, "notes": ["The hull is built from a list of measured and predicted phases of these elements, in the same method. Most of those were relaxed by a learned potential and then loosely by DFT, which in a few left the potential's cell as it was.", "In our tests the cohesive energies of 22 transition metals missed by 0.4 eV per atom on average, and a compound carries its elements' errors in proportion.", "The states at the Fermi level are averaged over about 0.1 eV.", "A label such as F1 counts that element's sites, in the structure's order.", "Our list of phases has no other structure of this formula, so none was compared.", "Without a U, r²SCAN can turn an insulating oxide or halide with moments into a metal.", "r²SCAN can give a metal moments that are too large, or that the real one lacks, and can choose the wrong order."], "caution": "Some of these results are doubtful; see the notes after them.", "values": {"formation_energy_eV_per_atom": -3.106, "energy_above_hull_meV_per_atom": 99, "cohesive_energy_eV_per_atom": 5.04, "band_gap_eV": 0.0, "states_at_fermi_level_per_eV_per_atom": 0.44, "unenhanced_sommerfeld_coefficient_mJ_per_K2_per_mol_of_atoms": 1.04, "density_g_per_cm3": 4.22, "volume_Å3_per_atom": 14.73, "magnetic_order": "ferromagnetic", "kind_of_order_is_decided_in_this_method": false, "net_moment_μB_per_formula_unit": 2.0, "dimensions_of_bonding": 3, "is_polar": false, "nearest_neighbours_Å": {"Cu–F": 1.96, "Zr–F": 1.97, "Pd–F": 2.18}, "neighbours": {"Cu": "8 F (2 at 1.96, 2 at 2.26 and 4 at 2.74 Å, the nearest two 180° apart) [distorted CuF₈ hexagonal bipyramid]", "Pd": "6 F (4 at 2.18 and 2 at 2.24 Å) [PdF₆ octahedron, angles 83 to 97°]", "Zr": "7 F at 1.97 to 2.17 Å [ZrF₇ pentagonal bipyramid]", "F1": "2 Zr at 2.12 Å (180° apart)", "F2": "2 Zr at 2.17 Å and 1 Cu at 2.26 Å", "F3": "1 Cu at 1.96 Å and 1 Zr at 2.02 Å (Cu–F–Zr 174°)", "F4": "1 Zr at 1.97 Å and 1 Pd at 2.24 Å (Zr–F–Pd 179°)", "F5": "1 Zr at 2.03 Å, 1 Pd at 2.18 Å (Zr–F–Pd 145°) and 1 Cu at 2.74 Å"}, "shortest_distances_of_other_pairs_Å": {"Zr–Zr": 3.68, "Cu–Zr": 3.88, "Cu–Pd": 3.95}, "lowest_mixture_of_other_formulas": [{"formula": "ZrF4", "space_group": "P2_1/c", "share_of_atoms": 0.667, "formation_energy_eV_per_atom": -4.045, "structure_is_from": "the Materials Project"}, {"formula": "CuF2", "space_group": "P2_1/c", "share_of_atoms": 0.2, "formation_energy_eV_per_atom": -1.833, "structure_is_from": "the Materials Project"}, {"formula": "PdF2", "space_group": "Pa-3", "share_of_atoms": 0.1, "formation_energy_eV_per_atom": -1.412, "structure_is_from": "the Materials Project"}, {"formula": "Pd", "share_of_atoms": 0.033}], "energy_above_that_mixture_meV_per_atom": 99}, "structure": {"cell": {"a": 9.119, "b": 6.835, "c": 7.897, "beta": 116.16}, "sites": [["Cu", "2a", 0, 0, 0], ["Pd", "2c", 0, 0, 0.5], ["Zr", "4i", 0.4856, 0, 0.2251], ["F", "2d", 0, 0.5, 0.5], ["F", "4g", 0, 0.3306, 0], ["F", "4i", 0.2384, 0, 0.0981], ["F", "4i", 0.2737, 0, 0.6495], ["F", "8j", -0.0181, 0.2114, 0.2844]], "relaxed_in": "r²SCAN", "before_relaxation": {"source": "a calculated one from the Open Quantum Materials Database", "space_group": "C2/m", "cell": {"a": 8.963, "b": 6.669, "c": 7.843, "beta": 116.6}, "sites": [["Cu", "2a", 0, 0, 0], ["Pd", "2c", 0, 0, 0.5], ["Zr", "4i", 0.4947, 0, 0.2282], ["F", "2d", 0, 0.5, 0.5], ["F", "4g", 0, 0.3249, 0], ["F", "4i", 0.2434, 0, 0.092], ["F", "4i", 0.2583, 0, 0.6756], ["F", "8j", 0.0224, 0.2043, 0.2979]]}}, "notes_on_the_results": {"notes": ["DFT reaches this structure both by itself and after a learned potential has taken the relaxation's first steps. Its relaxation looked for no distortion of lower symmetry, except any that an order of spins or orbitals brings. A separate calculation of its harmonic phonons, in the same method, gave an imaginary mode. That may mean that the crystal would distort at 0 K, but in a metal or a magnet it can also be only an error of that calculation. These values are for the structure as given.", "Through its 8 F, Cu shares edges with 2 Pd and 4 Zr, and corners with 2 Zr. Through its 6 F, Pd shares edges with 2 Cu, and corners with 6 Zr. Through its 7 F, Zr shares edges with 2 Cu and 1 Zr, and corners with 1 Cu, 3 Pd and 1 Zr.", "The formation energy is relative to fcc Cu, fcc Pd (ferromagnetic in r²SCAN, unlike the real metal; the moments lower that metal by about 10 meV per Pd atom), ω-Zr (lower in r²SCAN than its usual form) and F₂ molecules.", "The PdF₂ in the mixture lies 2 meV per atom below its usual form, which is in space group P4_2/mnm (COD 2310524).", "The magnetic order is undecided, since the lowest states are too close to rank with confidence.", "Its Fermi level lies about 0.2 eV above a gap of about 0.7 eV, with 1 electron between them for every 15 atoms, and about 0.6 eV below a gap of about 1.6 eV, with 2 holes between them for every 15 atoms."]}, "run_times": {"relaxation_and_ground_state": ["The learned potential PET-MAD, first guess at the structure, which DFT may not use (15 atoms): 17 s on 4 vCPUs (AMD EPYC).", "r²SCAN single point, 3 runs (15 atoms): from 17 s (100 k-points, light settings) to 25 s (45 k-points, spin-polarised) on 4 vCPUs (AMD EPYC), summing to 66 s.", "r²SCAN single point, 18 runs (spin-polarised): from 10 s (15 atoms, 100 k-points, light settings) to 1.8 min (30 atoms, 240 k-points) on 16 vCPUs (AMD EPYC), summing to 10 min.", "r²SCAN relaxation, 3 runs (spin-polarised): from 16 s (15 atoms, 75 k-points, 6 steps) to 73 s (30 atoms, 105 k-points, 7 steps) on 16 vCPUs (AMD EPYC), summing to 2.1 min.", "r²SCAN single point with band energies, 3 runs (15 atoms, 440 k-points, spin-polarised): from 55 s (bands at 120 k-points) to 87 s (bands at 524 k-points) on 16 vCPUs (AMD EPYC), summing to 3.4 min.", "Together these used 4.2 vCPU-hours."]}}